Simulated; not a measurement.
{"formula": "La4Ni3O10", "space_group": "Cmce", "property": "vacancy", "of": {"defect": "O vacancy", "site": ["O", "8f", 0, 0.0675, 0.9359], "charge": 0}, "method": {"name": "r²SCAN+U (U = 2.4 eV on Ni) supercell, relaxed in a fixed cell", "program": "dft", "known_error": ""}, "notes": ["It is in a ferromagnetic supercell of 136 atoms that repeats every 11.0 Å.", "The crystal is a metal, so the vacancy's electrons weren't started on chosen atoms, where a U might hold them.", "With a U, the energy of elemental O has a shift that is fitted to measured formation enthalpies.", "In the compound the chemical potential of O is at most its element's, and wherever it is lower, the vacancy costs less by as much.", "An element's sites are numbered in the order in which the structure lists them.", "The remaining notes are on the crystal's structure and ground state.", "r²SCAN+U can choose the wrong magnetic order, or give one to a crystal that really has none."], "caution": "The crystal's structure or ground state is in some doubt; see the notes after the results.", "values": {"formation_energy_with_its_atom_put_in_its_element_eV": 2.04, "the_same_with_no_atom_moved_eV": 3.32, "element_as": "O₂'s fitted energy", "change_of_net_moment_muB": 2.0}, "structure": {"cell": {"a": 5.423, "b": 27.914, "c": 5.519}, "sites": [["La", "8f", 0, 0.0678, 0.4983], ["La", "8f", 0, 0.1989, 0.4891], ["Ni", "4a", 0, 0, 0], ["Ni", "8f", 0, 0.1388, 0.9979], ["O", "8e", 0.25, 0.0101, 0.25], ["O", "8e", 0.25, 0.1323, 0.25], ["O", "8e", 0.25, 0.3533, 0.25], ["O", "8f", 0, 0.0675, 0.9359], ["O", "8f", 0, 0.2165, 0.0443]], "relaxed_in": "r²SCAN+U (U = 2.4 eV on Ni)", "starting_structure": "a measured one from the Crystallography Open Database"}, "ground_state": {"method": "r²SCAN+U", "program": "dft", "energy_above_hull_meV_per_atom": 0, "magnetic_order": "ferromagnetic", "kind_of_order_is_decided_in_this_method": false}, "notes_on_the_results": {"notes": ["Of the sites that DFT relaxed, the cheapest is O4.", "Relaxing moves the nearest atoms: 2 Ni by 0.06 Å outwards on average. The distances that shorten by 0.4 Å or more, to under 3.6 Å, are 6 O–O from 3.91 to 3.43 Å and 2 O–O from 3.91 to 3.48 Å.", "The vacancy is set against the supercell relaxed without it, which lies 0.07 eV under the undistorted crystal. A learned potential (PET-OMat) finds the crystal itself ready to distort, as DFT does, so DFT started from the undistorted crystal. Other minima weren't looked for, and one may be lower. Also relaxed: O1, 0.03 eV higher (its largest move is O's 0.37 Å); O3, 0.51 eV higher (its largest move is O's 0.26 Å); O2, 0.73 eV higher (its largest move is O's 0.32 Å); O5, 1.48 eV higher. Part of that comparison is only on the relaxation's coarser k-points.", "The remaining notes are on the crystal's structure and ground state.", "The magnetic order is undecided, since the lowest states are too close to rank with confidence.", "The crystal comes out as a metal with its U, which suits insulators: a U favours moments, and an order of charges or orbitals that would open a gap can be missed."]}, "run_times": {"this_property": ["Choice of a supercell: 2 s on 16 vCPUs (AMD EPYC).", "The learned potential PET-OMat, relaxations of a supercell with a vacancy (135 atoms, 5 defect positions): 77 s on 16 vCPUs (AMD EPYC).", "r²SCAN+U relaxation in a fixed cell, 6 runs (12 k-points, spin-polarised): from 8.6 min (136 atoms, 5 steps) to 15 min (135 atoms, 9 steps) on 16 vCPUs (AMD EPYC), summing to 72 min.", "r²SCAN+U single point, 3 runs (spin-polarised): from 32 s (34 atoms, 48 k-points) to 10 min (135 atoms, 12 k-points) on 16 vCPUs, summing to 18 min.", "r²SCAN+U single point, 3 runs (100 k-points, spin-polarised): from 34 min to 35 min (both of those: 135 atoms) on 32 vCPUs (Intel Xeon), summing to 1.7 h.", "Together these used 80 vCPU-hours.", "Its runs, timed or not, include those on the perfect crystal, but not any shared ones behind its element's energy."]}}